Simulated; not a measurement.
{"what": "the C 1s and Si 2p XPS lines at a defect", "defect": "interstitial C", "place": "2.4 Å into the 4H-SiC from interface 2, the C face, (000-1), of 4H-SiC under SiO₂", "stack": "SiO₂ on the polar faces of 4H-SiC", "series": ["XPS lines: interstitial C in a stack of SiO₂ on the polar faces of 4H-SiC, by its depth at interface 2, the C face, (000-1), of 4H-SiC under SiO₂"], "model": "The clean cell has 282 atoms and is 11.1 × 11.1 Å in the plane. It repeats 15 Å of 4H-SiC and 11 Å of amorphous SiO₂, with no vacuum. In the plane the 4H-SiC has r²SCAN's lattice constant (a = 3.078 Å). The film is one small, fully bonded network of about 2.2 g/cm³, which stands in for the glass. Interface 1 has 11 Si–O bonds to the film, with one C adatom on three Si. Interface 2 has eight C–Si and three C–O bonds to the film. The cell is one of 48 networks that were annealed by switching bonds under a model of springs, with eight H atoms on chosen sorts of site. The learned potential PET-MAD relaxed the lowest, and r²SCAN chose among eight for a low energy, a clean gap, a small field in the channel and a usual density. The cell was aged until 47 anneals and pushes with PET-MAD proposed nothing that r²SCAN put 0.01 eV lower. r²SCAN then relaxed its atoms and its period. A real interface has many local structures, and this is only one.", "method": "XPS binding energies by ΔSCF in VASP 6.6.1, with plane waves to 420 eV and PAW potentials, in the screened hybrid HSE06, the meta-GGA r²SCAN and the GGA PBEsol, each self-consistent. A binding energy is the total energy with one core electron taken from one atom, less the ground state's, with the atoms held. The valence electrons relax about the hole. The hole is spherical and has no spin, and the other core electrons are frozen, so there are no multiplets, spin–orbit splittings, satellites or widths. The structures were relaxed beforehand in our DFT code's HSE06. The runs have the one k-point (¼, ¼, ¼). The electron leaves the cell, and the hole's periodic images are removed by this study's own solution of Komsa and Pasquarello's model, with the layers' calculated optical permittivities. That leaves a lone hole at its nearest interface, with the thick layer on each side going on for ever, and with any layer of under 8.5 Å between them as it is. No layer has free carriers. The defect has the lowest form that a search found near its site, from starts that were built by rule or proposed by learned potentials. It's named as it was built, and its bonds show what it became. Only a few of the added and near atoms have a hole. Most near ones were picked for a bond to an added atom or for the largest change of their potential in our DFT code, so they aren't typical. Each charge has the spin that a search for lower electronic states found in our DFT code, and keeps it with the hole. Of the charges that stayed at the defect, those given are up to three that HSE06 has lowest as the Fermi level crosses the gap of 4H-SiC, with the one at its top, and the neutral one of a bare O vacancy. None under −4 was tried, and those over +4 only for some impurities and added protons. The defect's own images are removed by that model too, with static permittivities, and its cell is lined up with the clean stack at the far atoms. The PAW files are C, H, O and Si_GW. VASP's warning from BRMIX comes once, as a charged cell's run starts from neutral atoms' densities, and is harmless there. Where mixing didn't settle, a run went on by direct minimisation, and any error from FEXCP is that first try's.", "known_errors": "Against measurements, this study's HSE06 values (r²SCAN's at metals) were off on average by 0.32 eV (28.4%) in 55 shifts of atoms at interfaces or defects (with the right sign in 50 of the 51 of 0.3 eV or more), 0.33 eV (12.1%) in 16 shifts between layers (with the right sign in 16 of the 16 of 0.3 eV or more) and 0.42 eV (42% of a typical shift of 1 eV) in 38 lines counted from another element's or from a metal's Fermi level. Our marks are 25% with nine right signs in ten for each of the first two groups, and 0.5 eV for the third. By those, the first misses. Without GeO₂'s values, whose miss led us to change Ge's PAW file, the first group was 0.29 eV (26.6%) off, and the first misses. 49 more measured values have no calculated one. A measured peak's assignment to a bonding is itself often inferred, and some were measured on another shell, as Ga's and Ge's 3d. Of the shifts in the first two groups, Si's 36 were 0.20 eV (10.8%) off. As a test of the frozen core, HSE06's shifts between gas molecules were set against all-electron ΔSCF in PySCF: C 1s was, on average over 6 shifts, 0.09 eV (2%) off, mostly too large; Si 2p was, on average over 5 shifts, 0.26 eV (12%) too large. In r²SCAN, a cell of twice the area moved six shifts in three clean stacks by up to 0.04 eV (4% of a shift of 1 eV), and a 4 × 4 mesh of k-points by up to 0.01. A shift between two layers includes this model's interface dipole. Its error can only be judged from the band offsets, which have the functional's own error too. In our DFT code's HSE06 its barrier for holes from 4H-SiC into amorphous SiO₂, at its (0001) face, is 0.64 eV (23%) under the median of 4 laboratories' measurements, which span 1.1 eV. Over this study's defects the size checks average 0.02, 0.03 and 0.07 eV at charges 0, ±1 and ±2 (about 9, 3 and 6% of the initial-state changes), though far-reaching forms have none. At ±3 and ±4, where few have one, the correction for the defect's images averages 0.4 eV (25%). No higher charge has one, so those are the least sure. ", "notes": ["An unpaired electron splits the lines of the atoms that it lies on, and the values are of the mean.", "No value is given where it wasn't run, as r²SCAN's hole had drawn electrons into an empty level. That is so in HSE06 for C283 in charge +2 and C283 in charge −1.", "No value is given where the hole pulls an empty level under the filled ones, and draws electrons into it, which sudden photoemission need not do. That is so in r²SCAN and PBEsol for C283 in charge +2 and C283 in charge −1.", "A hole and its periodic images can pull an empty level under the filled ones, and the lowest state then has electrons in that level, which sudden photoemission need not put there. Where that happened or was likely, or the run didn't settle, the value is instead that of the state which direct minimisation reaches from the ground state's orbitals, with no empty bands, of which VASP warns. That is so in r²SCAN and PBEsol for C32 in charge +2."], "conventions": "A shift is positive where the binding energy is higher, and counts from a layer's mean line in the clean stack: C 1s and Si 2p from that of the 4H-SiC. A mean line is that of the layer's regular inner atoms, with their mean initial state and the mean screening of up to three of them. A shift's initial-state part is that of the core's Kohn–Sham level in the ground state, and its final-state part is the rest, which comes from how the hole is screened. Each binding energy is calculated as a difference from the same line in a gas, and put on an absolute scale by the measured C 1s at 290.91 eV in CH₄ (as given in Huang, J. Chem. Theory Comput., 20, 7990, 2024) and Si 2p at 107.3 eV in SiH₄ (as given in Ozaki, arXiv:1607.05544, 2016). A shift uses no measured value. The valence edge of 4H-SiC is its bulk's, at the layer's middle in the clean stack, in each functional's own bands, and a crystal's includes spin–orbit coupling. Its distance from this cell's last filled level is our DFT code's, with r²SCAN's for PBEsol. A measurement from the Fermi level is higher by that level's height over the edge. An IAO charge is an atom's charge in our DFT code's intrinsic atomic orbitals, in HSE06, without the hole. Atoms keep their numbers in the clean stack. A depth counts from the plane that divides two layers, which an interface's own atoms can lie on either side of. Interface 1 is the Si face, (0001), of 4H-SiC under SiO₂. Interface 2 is the C face, (000-1), of 4H-SiC under SiO₂. Added atoms follow the last. A change is an atom's binding energy with the defect, less its own in the clean stack. Places in Å count from the defect's centre, with z across the layers. A size check is what a cell of twice the area, relaxed again, would add to a line's initial-state part, going by the potential at that atom in our DFT code's HSE06. The values don't include it.", "mean_lines_of_the_clean_stack": [{"line": "Si 2p", "layer": "4H-SiC", "inner_atoms": 60, "of_which_a_hole_counts_in_the_mean": 1, "shift_eV": "the zero", "Si 2p binding energy from the valence edge of 4H-SiC, eV": {"HSE06": 99.22, "r²SCAN": 99.57, "PBEsol": 99.78}, "standard_deviation_of_their_initial_state_shifts_in_PBEsol_eV": 0.14, "slope_of_the_layer's_initial_state_shifts_along_z_in_PBEsol_eV_per_nm": -0.16, "part of the line that is screening by the other layers, in the continuum model, eV": 0.04}, {"line": "C 1s", "layer": "4H-SiC", "inner_atoms": 60, "of_which_a_hole_counts_in_the_mean": 1, "shift_eV": "the zero", "C 1s binding energy from the valence edge of 4H-SiC, eV": {"HSE06": 281.51, "r²SCAN": 281.81, "PBEsol": 282.26}, "standard_deviation_of_their_initial_state_shifts_in_PBEsol_eV": 0.1, "slope_of_the_layer's_initial_state_shifts_along_z_in_PBEsol_eV_per_nm": -0.16, "part of the line that is screening by the other layers, in the continuum model, eV": 0.04}, {"line": "Si 2p", "layer": "amorphous SiO₂", "inner_atoms": 13, "of_which_a_hole_counts_in_the_mean": 3, "shift_eV": {"HSE06": 2.51, "r²SCAN": 2.57, "PBEsol": 2.38}, "Si 2p binding energy from the valence edge of 4H-SiC, eV": {"HSE06": 101.73, "r²SCAN": 102.15, "PBEsol": 102.16}, "standard_deviation_of_their_initial_state_shifts_in_PBEsol_eV": 0.21, "slope_of_the_layer's_initial_state_shifts_along_z_in_PBEsol_eV_per_nm": 0.25, "part of the line that is screening by the other layers, in the continuum model, eV": -0.19}], "the_same_atoms_in_the_clean_stack": [{"atom": "C32", "place": "3.3 Å into the 4H-SiC from interface 2", "bonds_angstrom": {"Si17": 1.875, "Si46": 1.88, "Si58": 1.88, "Si48": 1.882}, "iao_charge": -1.07, "C 1s shift, eV": {"HSE06": 0.04, "r²SCAN": 0.04, "PBEsol": 0.03}, "parts_of_PBEsol's_shift_eV": {"initial_state": -0.02, "final_state": 0.05}}, {"atom": "Si17", "place": "1.4 Å into the 4H-SiC from interface 2", "bonds_angstrom": {"C2": 1.861, "C13": 1.867, "C32": 1.875, "C3": 1.88}, "iao_charge": 1.08, "Si 2p shift, eV": {"HSE06": -0.11, "r²SCAN": -0.11, "PBEsol": -0.11}, "parts_of_PBEsol's_shift_eV": {"initial_state": -0.25, "final_state": 0.14}}], "with_the_defect": [{"charge": "+2", "net_spin_moment_mu_B": 0, "Fermi levels at which our DFT code's HSE06 has it lowest of the charges that stayed at the defect, in eV over the valence edge of 4H-SiC where that layer comes nearest, in a gap of 3.13 eV": [0.0, 1.12], "place": "2.3 Å into the 4H-SiC from interface 2", "new_bonds_angstrom": {"C3–C283": 1.31, "Si17–O256": 1.61, "C32–C283": 1.29}, "broken_bonds_angstrom": {"C3–O256": 2.65, "Si17–C32": 3.15}, "atoms_with_a_hole": [{"atom": "C283", "which": "added", "place": "2.3 Å into the 4H-SiC from interface 2", "bonds_angstrom": {"C32": 1.292, "C3": 1.315}, "bond_angles_degrees": [175], "iao_charge": 0.17, "size_check_eV": -0.01}, {"atom": "C32", "which": "bonded to the added C", "place": "3.4 Å into the 4H-SiC from interface 2", "bonds_angstrom": {"C283": 1.292, "Si46": 1.951, "Si58": 2.034, "Si48": 2.044}, "iao_charge": -0.6, "C 1s shift, eV": {"HSE06": 3.01, "r²SCAN": 2.96, "PBEsol": 2.7}, "parts_of_PBEsol's_shift_eV": {"initial_state": 2.73, "final_state": -0.03}, "change_eV": {"HSE06": 2.97, "r²SCAN": 2.92, "PBEsol": 2.67}, "parts_of_PBEsol's_change_eV": {"initial_state": 2.75, "final_state": -0.08}, "size_check_eV": 0.0}, {"atom": "Si17", "which": "2.2 Å from the defect's centre", "place": "0.2 Å into the 4H-SiC from interface 2", "bonds_angstrom": {"O256": 1.61, "C13": 1.844, "C2": 1.848, "C3": 1.979}, "iao_charge": 1.37, "Si 2p shift, eV": {"HSE06": 2.13, "r²SCAN": 2.08, "PBEsol": 1.91}, "parts_of_PBEsol's_shift_eV": {"initial_state": 1.67, "final_state": 0.24}, "change_eV": {"HSE06": 2.24, "r²SCAN": 2.2, "PBEsol": 2.02}, "parts_of_PBEsol's_change_eV": {"initial_state": 1.92, "final_state": 0.1}, "size_check_eV": -0.03}], "near_atoms_angstrom": {"C283": [0.0, 0.0, 0.0], "C32": [-0.19, -0.69, 1.07], "C3": [0.2, 0.81, -1.02], "Si17": [-0.27, -0.8, -2.07], "Si48": [1.7, -0.15, 1.66], "Si58": [-1.59, 0.63, 1.71], "Si18": [-1.11, 2.26, -0.77], "C35": [2.0, 1.54, 0.95], "Si20": [2.04, 1.51, -0.97], "C33": [-1.06, 2.28, 1.06], "C2": [1.09, -2.01, -1.76], "C13": [-1.98, -1.34, -1.66], "Si46": [-0.63, -2.5, 1.65], "C34": [2.79, -1.43, 0.87], "Si51": [0.69, 2.77, 1.63], "Si25": [-3.18, -0.05, -0.92], "C40": [-3.17, 0.02, 0.96]}, "PBEsol's initial-state changes of the near atoms' lines, with no hole, eV": {"C32 1s": 2.75, "C3 1s": 0.87, "Si17 2p": 1.92, "Si48 2p": 1.41, "Si58 2p": 1.43, "Si18 2p": 1.47, "C35 1s": 0.83, "Si20 2p": 1.31, "C33 1s": 0.95, "C2 1s": 1.24, "C13 1s": 0.99, "Si46 2p": 1.28, "C34 1s": 1.04, "Si51 2p": 0.91, "Si25 2p": 0.94, "C40 1s": 1.01}}, {"charge": "0", "net_spin_moment_mu_B": 0, "Fermi levels at which our DFT code's HSE06 has it lowest of the charges that stayed at the defect, in eV over the valence edge of 4H-SiC where that layer comes nearest, in a gap of 3.13 eV": [1.35, 2.82], "place": "2.4 Å into the 4H-SiC from interface 2", "new_bonds_angstrom": {"C3–C283": 1.45, "Si17–O256": 1.64, "C32–C283": 1.38, "Si48–C283": 1.86}, "broken_bonds_angstrom": {"C3–O256": 2.7, "Si17–C32": 3.05}, "atoms_with_a_hole": [{"atom": "C283", "which": "added", "place": "2.4 Å into the 4H-SiC from interface 2", "bonds_angstrom": {"C32": 1.382, "C3": 1.451, "Si48": 1.858}, "bond_angles_degrees": [82, 132, 132], "iao_charge": -0.29, "C 1s shift, eV": {"HSE06": 1.17, "r²SCAN": 1.09, "PBEsol": 0.99}, "parts_of_PBEsol's_shift_eV": {"initial_state": 1.12, "final_state": -0.13}, "size_check_eV": -0.07}, {"atom": "C32", "which": "bonded to the added C", "place": "3.3 Å into the 4H-SiC from interface 2", "bonds_angstrom": {"C283": 1.382, "Si58": 1.838, "Si46": 1.87}, "bond_angles_degrees": [112, 117, 130], "iao_charge": -0.68, "C 1s shift, eV": {"HSE06": 0.39, "r²SCAN": 0.39, "PBEsol": 0.38}, "parts_of_PBEsol's_shift_eV": {"initial_state": 0.54, "final_state": -0.16}, "change_eV": {"HSE06": 0.35, "r²SCAN": 0.35, "PBEsol": 0.34}, "parts_of_PBEsol's_change_eV": {"initial_state": 0.56, "final_state": -0.22}, "size_check_eV": -0.08}, {"atom": "Si17", "which": "2.2 Å from the defect's centre", "place": "0.3 Å into the 4H-SiC from interface 2", "bonds_angstrom": {"O256": 1.635, "C2": 1.875, "C13": 1.875, "C3": 1.885}, "iao_charge": 1.33, "Si 2p shift, eV": {"HSE06": 0.65, "r²SCAN": 0.66, "PBEsol": 0.6}, "parts_of_PBEsol's_shift_eV": {"initial_state": 0.33, "final_state": 0.27}, "change_eV": {"HSE06": 0.76, "r²SCAN": 0.77, "PBEsol": 0.71}, "parts_of_PBEsol's_change_eV": {"initial_state": 0.58, "final_state": 0.13}, "size_check_eV": -0.05}], "near_atoms_angstrom": {"C283": [0.0, 0.0, 0.0], "C32": [-0.83, -0.53, 0.97], "C3": [-0.22, 0.97, -1.06], "Si48": [1.24, -0.05, 1.38], "Si17": [-0.67, -0.56, -2.07], "Si20": [1.54, 1.65, -1.08], "C35": [1.59, 1.74, 0.85], "Si58": [-2.05, 0.71, 1.57], "C2": [0.65, -1.87, -1.86], "C34": [2.42, -1.35, 0.78], "Si18": [-1.51, 2.33, -0.86], "Si19": [2.33, -1.31, -1.15], "Si46": [-1.04, -2.29, 1.55], "C33": [-1.52, 2.4, 0.98], "C13": [-2.41, -1.17, -1.73], "Si51": [0.24, 2.88, 1.52], "C7": [2.78, 0.42, -1.84]}, "PBEsol's initial-state changes of the near atoms' lines, with no hole, eV": {"C32 1s": 0.56, "C3 1s": -1.22, "Si48 2p": 0.12, "Si17 2p": 0.58, "Si20 2p": -0.06, "C35 1s": -0.34, "Si58 2p": -0.22, "C2 1s": 0.21, "C34 1s": -0.09, "Si18 2p": 0.05, "Si19 2p": 0.1, "Si46 2p": 0.09, "C33 1s": -0.1, "C13 1s": 0.07, "Si51 2p": 0.02, "C7 1s": 0.03}}, {"charge": "−1", "net_spin_moment_mu_B": 1, "hirshfeld_spins_in_dft's_HSE06": {"C3": 0.1, "Si17": 0.1, "C32": 0.1, "C283": 0.32}, "Fermi levels at which our DFT code's HSE06 has it lowest of the charges that stayed at the defect, in eV over the valence edge of 4H-SiC where that layer comes nearest, in a gap of 3.13 eV": [2.83, 3.13], "place": "2.2 Å into the 4H-SiC from interface 2", "new_bonds_angstrom": {"C3–C283": 1.49, "Si17–O256": 1.66, "Si17–C283": 2.01, "C32–C283": 1.47, "Si48–C283": 1.95}, "broken_bonds_angstrom": {"C3–O256": 2.7, "Si17–C32": 3.07}, "atoms_with_a_hole": [{"atom": "C283", "which": "added", "place": "2.2 Å into the 4H-SiC from interface 2", "bonds_angstrom": {"C32": 1.47, "C3": 1.489, "Si48": 1.948, "Si17": 2.008}, "iao_charge": -0.49, "size_check_eV": 0.01}, {"atom": "C32", "which": "bonded to the added C", "place": "3.4 Å into the 4H-SiC from interface 2", "bonds_angstrom": {"C283": 1.47, "Si58": 1.827, "Si46": 1.86, "Si48": 1.92}, "iao_charge": -0.8, "C 1s shift, eV": {"HSE06": -0.43, "r²SCAN": -0.4, "PBEsol": -0.31}, "parts_of_PBEsol's_shift_eV": {"initial_state": -0.27, "final_state": -0.04}, "change_eV": {"HSE06": -0.48, "r²SCAN": -0.44, "PBEsol": -0.34}, "parts_of_PBEsol's_change_eV": {"initial_state": -0.25, "final_state": -0.09}, "size_check_eV": 0.0}, {"atom": "Si17", "which": "bonded to the added C", "place": "0.3 Å into the 4H-SiC from interface 2", "bonds_angstrom": {"O256": 1.664, "C2": 1.872, "C3": 1.876, "C13": 1.9, "C283": 2.008}, "iao_charge": 1.31, "Si 2p shift, eV": {"HSE06": -0.27, "r²SCAN": -0.24, "PBEsol": -0.27}, "parts_of_PBEsol's_shift_eV": {"initial_state": -0.45, "final_state": 0.18}, "change_eV": {"HSE06": -0.16, "r²SCAN": -0.13, "PBEsol": -0.16}, "parts_of_PBEsol's_change_eV": {"initial_state": -0.21, "final_state": 0.05}, "size_check_eV": 0.0}], "near_atoms_angstrom": {"C283": [0.0, 0.0, 0.0], "C32": [-0.7, -0.41, 1.23], "C3": [-0.23, 1.12, -0.95], "Si48": [1.13, 0.04, 1.59], "Si17": [-0.63, -0.48, -1.84], "Si20": [1.51, 1.73, -0.86], "C2": [0.67, -1.83, -1.75], "C35": [1.57, 1.81, 1.07], "Si19": [2.27, -1.2, -0.94], "Si58": [-1.97, 0.79, 1.79], "C34": [2.39, -1.24, 1.01], "Si18": [-1.49, 2.43, -0.66], "Si46": [-1.04, -2.16, 1.73], "C13": [-2.4, -1.09, -1.52], "C33": [-1.51, 2.5, 1.19], "C7": [2.78, 0.52, -1.62], "Si51": [0.24, 2.98, 1.72]}, "PBEsol's initial-state changes of the near atoms' lines, with no hole, eV": {"C32 1s": -0.25, "C3 1s": -2.06, "Si48 2p": -0.51, "Si17 2p": -0.21, "Si20 2p": -0.63, "C2 1s": -0.44, "C35 1s": -0.86, "Si19 2p": -0.35, "Si58 2p": -0.66, "C34 1s": -0.52, "Si18 2p": -0.53, "Si46 2p": -0.38, "C13 1s": -0.46, "C33 1s": -0.55, "C7 1s": -0.42, "Si51 2p": -0.39}}], "agreement_of_the_functionals_on_the_changes": {"margin": 0.1, "all methods": {"on_each_atom's_sign": {"agree": 6, "disagree": 0}, "on_each_pair's_order": {"agree": 15, "disagree": 0}}, "r²SCAN against HSE06": {"on_each_atom's_sign": {"agree": 6, "disagree": 0}, "on_each_pair's_order": {"agree": 15, "disagree": 0}, "mean_difference": -0.00167, "mean_absolute_difference_as_percent_of_the_mean_size": 2.4, "mean_absolute_difference_in_changes_between_atoms_as_percent_of_their_mean_size": 2.7}, "PBEsol against HSE06": {"on_each_atom's_sign": {"agree": 6, "disagree": 0}, "on_each_pair's_order": {"agree": 15, "disagree": 0}, "mean_difference": -0.0733, "mean_absolute_difference_as_percent_of_the_mean_size": 10.3, "mean_absolute_difference_in_changes_between_atoms_as_percent_of_their_mean_size": 11.7}}, "median minutes for one hole on 32 CPUs, with each functional starting from the last one's orbitals": {"PBEsol": 2.8, "r²SCAN": 4.2, "HSE06": 19.3}, "run_times": ["single points of the ground state in VASP, in PBEsol, then r²SCAN, then HSE06, 4 runs (282 to 283 atoms): 1,246 to 3,642 s each on 32 vCPUs (AMD EPYC, Intel Xeon).", "single points with a core hole in VASP, in PBEsol, then r²SCAN, then HSE06, 14 runs (282 to 283 atoms): 1,080 to 3,344 s each on 32 vCPUs (AMD EPYC, Intel Xeon).", "single points with a core hole in VASP, in PBEsol, then r²SCAN, 4 runs (283 atoms): 330 to 1,184 s each on 32 vCPUs (AMD EPYC, Intel Xeon).", "single points with a core hole and no empty bands in VASP, from PBEsol's ground state, in PBEsol, then r²SCAN (283 atoms): 545 s on 32 vCPUs (AMD EPYC)."]}